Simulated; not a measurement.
{"formula": "TlPd2Se3", "space_group": "P-3m1", "property": "relaxed structure and formation energy", "method": {"name": "r²SCAN", "program": "our DFT code", "known_error": "On compounds other than oxides and halides in our tests, it missed measured formation enthalpies by 0.06 eV per atom and volumes by 1.6% on average. Its competing phases and elements may have used any of our builds. Put on one zero, their energies agreed within 0.13 meV per atom in nine of ten, but about one magnetic run in fifty ended in another state."}, "notes": ["A learned potential took the relaxation's first steps, and DFT finished it. No distortion of lower symmetry was looked for, except any that an order of spins or orbitals brings, so the crystal may be unstable against one.", "The values with spin–orbit coupling rest on a further run, with no atom moved. All the others leave it out. In our tests on six compounds, our DFT code and VASP differed by 0.01 eV per atom on average in the coupling's effect on the formation energy.", "The hull is built from a list of measured and predicted phases of these elements, in the same method. Most of those were relaxed by a learned potential and then loosely by DFT, which in a few left the potential's cell as it was.", "In our tests the cohesive energies of 22 transition metals missed by 0.4 eV per atom on average, and a compound carries its elements' errors in proportion.", "Without spin–orbit coupling, which lowers free atoms of Tl, Pb, Bi and Po, the cohesive energy is too high.", "A label such as Pd1 counts that element's sites, in the structure's order.", "The formation energy is relative to hcp Tl, fcc Pd (ferromagnetic in r²SCAN, unlike the real metal; the moments lower that metal by about 10 meV per Pd atom) and trigonal Se.", "Our list of phases has no other structure of this formula, so none was compared."], "caution": "Some of these results are doubtful; see the notes after them.", "structure": {"cell": {"a": 7.414, "c": 5.957}, "sites": [["Tl", "2d", "1/3", "2/3", 0.3551], ["Pd", "1a", 0, 0, 0], ["Pd", "3e", 0.5, 0, 0], ["Se", "6i", 0.1694, 0.8306, 0.7853]], "relaxed_in": "r²SCAN", "before_relaxation": {"source": "a calculated one from the Materials Project", "space_group": "P-3m1", "cell": {"a": 7.419, "c": 5.951}, "sites": [["Tl", "2d", "1/3", "2/3", 0.3573], ["Pd", "1a", 0, 0, 0], ["Pd", "3e", 0.5, 0, 0], ["Se", "6i", 0.1695, 0.8305, 0.7856]]}}, "values": {"formation_energy_eV_per_atom": -0.456, "energy_above_hull_meV_per_atom": 0, "cohesive_energy_eV_per_atom": 3.43, "band_gap_eV": 0.22, "gap_is_direct": false, "least_direct_gap_eV": 0.44, "density_g_per_cm3": 7.66, "volume_Å3_per_atom": 23.63, "magnetic_order": "none", "formation_energy_with_spin_orbit_eV_per_atom": -0.435, "band_gap_with_spin_orbit_eV": 0.19, "least_direct_gap_with_spin_orbit_eV": 0.39, "dimensions_of_bonding": 3, "is_polar": false, "nearest_neighbours_Å": {"Pd–Se": 2.48, "Tl–Pd": 3.01}, "neighbours": {"Tl": "3 Pd at 3.01 Å and 3 Se at 3.32 Å [6 more Se at 3.80 Å]", "Pd1": "6 Se at 2.52 Å [PdSe₆ octahedron, angles 83 to 97°]", "Pd2": "4 Se at 2.48 Å and 2 Tl at 3.01 Å [PdSe₄ square, angles 85 to 95°]", "Se": "3 Pd (2 at 2.48 and 1 at 2.52 Å) and 1 Tl at 3.32 Å"}, "shortest_distances_of_other_pairs_Å": {"Pd–Pd": 3.71}, "lowest_mixture_of_other_formulas": [{"formula": "Tl2Pd5Se6", "space_group": "P2_1/c", "share_of_atoms": 0.689, "formation_energy_eV_per_atom": -0.437, "structure_is_by_analogy": true}, {"formula": "PdSe2", "space_group": "Pbca", "share_of_atoms": 0.204, "formation_energy_eV_per_atom": -0.325, "structure_is_from": "the Materials Project"}, {"formula": "Tl4Se3", "space_group": "P2_1/c", "share_of_atoms": 0.106, "formation_energy_eV_per_atom": -0.415, "structure_is_by_analogy": true}], "energy_above_that_mixture_meV_per_atom": -44}, "notes_on_the_results": {"notes": ["With a gap as narrow as this crystal's, r²SCAN can put the wrong valley lowest, as it does in Ge.", "Through its 3 Se, Tl shares edges with 3 Pd, and corners with 3 Pd. Through its 6 Se, Pd1 shares edges with 6 Pd, and corners with 6 Tl. Through its 4 Se, Pd2 shares edges with 2 Tl and 2 Pd, and corners with 4 Pd (Pd–Se–Pd 97°).", "The relaxed crystal is itself among the listed phases, one from the Materials Project, and the Materials Project or the COD lists a sample in its space group.", "No moments survive from a start with parallel spins.", "The band gap is indirect, from a point near k = (0, 0, 0.33) to H. The least direct gap lies at a point near k = (0, 0.41, 0.09). Here k is in the reciprocal axes of the conventional cell.", "Spin–orbit coupling changes the gap by at most a third, and on average narrows the direct gaps by under a third of the least one, so the bands are taken not to be inverted by it.", "Without spin–orbit coupling, a narrow gap in r²SCAN of a compound of Sb, Te, Hg or Tl can be too wide as well as too narrow."]}, "run_times": {"relaxation_and_ground_state": ["Our DFT code, r²SCAN single point, 3 runs (12 atoms): from 10 s (60 k-points) to 26 s (288 k-points) on 4 vCPUs (AMD EPYC), summing to 52 s.", "Our DFT code, r²SCAN relaxation, 2 runs (12 atoms, 175 k-points): 9 s (2 steps) and 14 s (7 steps) on 16 vCPUs (AMD EPYC).", "Our DFT code, r²SCAN single point with band energies (12 atoms, 150 k-points, bands at 76 k-points): 11 s on 16 vCPUs (AMD EPYC).", "Our DFT code, r²SCAN single point with band energies, 2 runs (12 atoms, 150 k-points): 20 s (bands at 11 k-points) and 26 s (bands at 31 k-points) on 4 vCPUs (AMD EPYC).", "Our DFT code, r²SCAN+SOC single point with band energies, 2 runs (12 atoms, 60 k-points): 13 s (bands at 11 k-points) and 14 s (with a search for the band edges over many further k-points) on 16 vCPUs (AMD EPYC).", "Together these used 23 vCPU-minutes."]}}